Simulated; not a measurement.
{"formula": "RbRuOsO6", "space_group": "Imma", "property": "Bader charges", "method": {"name": "r²SCAN, with Bader's analysis of the density", "program": "our DFT code", "known_error": "In our tests on over 100 crystals, our DFT code's and VASP's mean charges of an element differed by 0.01 e in the median, and by about 0.3 e at most, in perchlorates, where our DFT code's match a calculation with all the electrons."}, "notes": ["Sites are numbered by element in the order of the structure's list, and are given only where an element's atoms differ by 0.05 e or more.", "A Bader charge is not an oxidation state: in a salt it's usually smaller, and in an alloy it also counts how the atoms share the space.", "Our own script averages the atoms' charges, and gives any maximum of the density on a bond between two like atoms of a non-metal or metalloid to those atoms.", "Electrons between the atoms, as in an electride, count as an atom's unless the density has a maximum there.", "The values leave out spin–orbit coupling.", "The remaining notes are on the crystal's structure and ground state.", "Without a U, r²SCAN can turn an insulating oxide or halide with moments into a metal.", "The magnetic orders were compared without spin–orbit coupling, which is strong on Ru and Os, and can change which is lowest.", "r²SCAN can give a metal moments that are too large, or that the real one lacks, and can choose the wrong order."], "caution": "The crystal's structure or ground state is in some doubt; see the notes after the results.", "structure": {"cell": {"a": 7.092, "b": 7.191, "c": 10.105}, "sites": [["Rb", "4e", 0, 0.25, 0.6238], ["Ru", "4c", 0.25, 0.25, 0.25], ["Os", "4a", 0, 0, 0], ["O", "4e", 0, 0.25, 0.3155], ["O", "4e", 0, 0.25, 0.9356], ["O", "16j", 0.1888, 0.055, 0.1231]], "relaxed_in": "r²SCAN", "starting_structure": "a calculated one from the Alexandria database"}, "values": {"mean_charges_e": {"Rb": 0.92, "Ru": 2.12, "Os": 2.68, "O": -0.95}, "charges_of_unlike_sites_e": {"O1": -0.92, "O2": -0.99, "O3": -0.95}, "mean_basin_volumes_Å3": {"Rb": 28.3, "Ru": 9.9, "Os": 9.7, "O": 13.5}}, "ground_state": {"method": "r²SCAN", "program": "our DFT code", "energy_above_hull_meV_per_atom": 26, "magnetic_order": "antiferromagnetic"}, "notes_on_the_results": {"notes": ["The remaining notes are on the crystal's structure and ground state.", "In its magnetic order, a distortion shifts atoms by up to 0.07 Å, which is averaged out in the structure that is given."]}, "run_times": {"this_property": ["Our DFT code, r²SCAN single point with Bader charges (36 atoms, 192 k-points, spin-polarised): 5.1 min on 16 vCPUs (Intel Xeon)."]}}